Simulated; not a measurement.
{"formula": "SrBr2·2H2O", "space_group": "C2/c", "property": "electric field gradients and quadrupole couplings", "method": {"name": "r²SCAN", "program": "dft", "known_error": "In our tests on 74 crystals, 83 quadrupole couplings of various elements lay typically 10% from the measured ones, and within 25% four times in five, though small ones can be far off."}, "notes": ["The gradients are for atoms at rest. Vzz is the tensor's principal value of largest size. A coupling is the size of eQVzz/h, for the isotope's tabulated quadrupole moment Q (Stone, IAEA, INDC(NDS)-0833, 2021). A site's number counts its element's sites in the structure's order.", "Our tests had no ²H. Where water or a CH₃, NH₃ or NH₄ group turns, a measured coupling is an average, and can be far smaller.", "The remaining notes are on the crystal's structure and ground state.", "The gap in r²SCAN is typically 20 to 30% too narrow, by our tests."], "caution": "Some of these results are doubtful; see the notes after them.", "values": {"sites": {"Sr": {"Vzz_1e21_V_per_m2": 5.76, "asymmetry": 0.57, "isotope": "87Sr", "quadrupole_coupling_size_MHz": 42.5, "highest_NQR_line_MHz": 6.89}, "O": {"Vzz_1e21_V_per_m2": -13.4, "asymmetry": 0.8, "isotope": "17O", "quadrupole_coupling_size_MHz": 8.32, "highest_NQR_line_MHz": 2.27}, "H1": {"Vzz_1e21_V_per_m2": 3.78, "asymmetry": 0.1, "isotope": "2H", "quadrupole_coupling_size_MHz": 0.261, "highest_NQR_line_MHz": 0.202}, "H2": {"Vzz_1e21_V_per_m2": 3.54, "asymmetry": 0.11, "isotope": "2H", "quadrupole_coupling_size_MHz": 0.245, "highest_NQR_line_MHz": 0.191}, "Br": {"Vzz_1e21_V_per_m2": -3.77, "asymmetry": 0.94, "Vzz_axis": "at 89° to the line to its nearest atom, an H", "isotope": "79Br", "quadrupole_coupling_size_MHz": 28.1, "highest_NQR_line_MHz": 16.0}}}, "structure": {"cell": {"a": 9.749, "b": 6.985, "c": 8.125, "beta": 102.15}, "sites": [["Sr", "4e", 0, 0.1045, 0.25], ["O", "8f", 0.0135, 0.2122, 0.9437], ["H", "8f", 0.0702, 0.285, 0.6067], ["H", "8f", 0.0904, 0.2997, 0.9352], ["Br", "8f", 0.2051, 0.4636, 0.3171]], "relaxed_in": "r²SCAN", "starting_structure": "a guess, made by putting other elements into another crystal's structure, and relaxing or resizing it with learned potentials"}, "ground_state": {"method": "r²SCAN", "program": "dft", "energy_above_hull_meV_per_atom": 0, "magnetic_order": "none"}, "notes_on_the_results": {"notes": ["By Löwdin's projections, Br's p orbital along the axis of Vzz holds 1.88 electrons, and the two across it 1.83 each on average. These counts move charge from anions to cations, so they compare only between sites with like neighbours, and to about 0.03 electron. In our tests an imbalance of under 0.2 electron followed the gradient poorly.", "Where the asymmetry is near 1, Vzz's sign and axis say little."]}, "run_times": {"this_property": ["r²SCAN single point with electric field gradients (18 atoms, 192 k-points): 3 s on 16 vCPUs (AMD EPYC).", "r²SCAN single point (18 atoms, 192 k-points): 9 s on 16 vCPUs (AMD EPYC).", "Together these used 3.2 vCPU-minutes."]}}